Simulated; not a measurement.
{"formula": "Fe5Pt", "space_group": "Cmmm", "property": "phonon-limited electrical resistivity", "method": {"name": "Harmonic phonons and their coupling to each spin's electrons by linear response in PBEsol, without spin–orbit coupling, and then the Boltzmann equation with the spins held in the ground state's order, whose result our own script scales to the converged plasma energies", "program": "dft", "known_error": "It leaves out magnons and disorder of the spins, and in our tests it gave 0.24 to 0.79 times the measured resistivities of seven magnets that are ordered at 300 K, and Fe's current a polarisation of 21%, against 77% measured in a film (arXiv:2412.20531)."}, "notes": ["Its metals are perfectly ordered here, and a real alloy of them may not be. The resistivity is the ordered model's. Scattering by disorder is left out, and can far outweigh the phonons', so the disordered alloy's may be many times higher.", "The mesh of phonons stands for a supercell 12 Å wide.", "The resistivity that is given without an axis is the inverse of the conductivity's mean over directions, any mean free path is a mean too, and each plasma energy a root mean square.", "The current is shared between the spins by Ziman's formula, as if only phonons scattered, and no collision flipped a spin.", "Magnons and disorder of the spins are left out. They add to the resistivity and mix the two spins' currents, the more so the nearer the ordering temperature is, which isn't calculated here. Spin–orbit coupling, which mixes the spins, is left out too, and may matter with Pt.", "A magnet's phonons are interpolated plainly, with no correction from the mesh for the Fermi surface, which can put λ a fifth or more off.", "These numbers are for spins that are held in order, which can itself make directions differ. If the real crystal orders only below 300 K, or not at all, then at 300 K its current isn't polarised, and any disordered moments may scatter more than the phonons do.", "It's in PBEsol since we don't run r²SCAN's linear response on magnets.", "The remaining notes are on the crystal's structure and ground state.", "r²SCAN can give a metal moments that are too large, or that the real one lacks, and can choose the wrong order."], "caution": "Some of these results are doubtful; see the notes after them.", "structure": {"cell": {"a": 4.123, "b": 8.865, "c": 4.116}, "sites": [["Fe", "2a", 0, 0, 0], ["Fe", "4i", 0, 0.3279, 0], ["Fe", "4j", 0, 0.17, 0.5], ["Pt", "2c", 0.5, 0, 0.5]], "relaxed_in": "r²SCAN", "starting_structure": "a calculated one from the Alexandria database"}, "values": {"resistivity_300K_microohm_cm": 4.0, "resistivity_by_axis_300K_microohm_cm": {"a": 3.9, "b": 3.6, "c": 4.8}, "current_weighted_mean_free_path_300K_nm": 41, "currents_spin_polarisation_towards_the_majority_percent": 82, "largest_size_of_that_polarisation_along_any_direction_percent": 86, "carriers_by_spin": {"majority": {"plasma_energy_eV": 4.6, "states_at_fermi_level_per_eV_per_atom": 0.19, "electron_phonon_coupling_lambda": 0.089, "transport_electron_phonon_coupling": 0.085}, "minority": {"plasma_energy_eV": 3.3, "states_at_fermi_level_per_eV_per_atom": 0.46, "electron_phonon_coupling_lambda": 0.41, "transport_electron_phonon_coupling": 0.44}}}, "ground_state": {"method": "r²SCAN", "program": "dft", "energy_above_hull_meV_per_atom": 0, "magnetic_order": "ferromagnetic"}, "notes_on_the_results": {"notes": ["The values aren't for the structure given, but for the one to which it relaxes again in PBEsol, where its volume is 3.8% smaller. The moments within its atoms' spheres are 10% below the ground state's, and its net moment is 13.60 μB per formula unit, against the ground state's 14.63.", "Any mean free path isn't scaled to the converged plasma energies, and its convergence wasn't checked. With an eighth of the points on the mesh for the Fermi surface, the resistivity differs by up to 6%. For any spin that carries much of the current, the full mesh's density of states is within 3% of the converged one. The phonons' own mesh wasn't refined. The phonons were calculated directly at none of the wavevectors that would double the primitive cell, so an instability there could be missed."]}, "run_times": {"this_property": ["PBEsol single point, 2 runs (6 atoms, spin-polarised): 6 s (128 k-points) and 21 s (1,152 k-points) on 4 vCPUs (AMD EPYC).", "PBEsol relaxation (6 atoms, 504 k-points, spin-polarised, 6 steps): 12 s on 4 vCPUs (AMD EPYC).", "PBEsol DFPT electron–phonon coupling with its ground state and Boltzmann resistivity (6 atoms, 9×9×9 k-mesh, 3×3×3 q-mesh, 20×20×20 fine k- and q-mesh, spin-polarised): 41 min on 60 vCPUs (Intel Xeon).", "Together these used 42 vCPU-hours."]}}